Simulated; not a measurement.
{"formula": "Rb2HgPuCl6", "space_group": "P-1", "property": "refractive index and optical absorption", "method": {"name": "r²SCAN+rVV10 by independent particles, moved to HSE06's gap, without excitons, local fields, phonons or spin–orbit coupling", "program": "dft", "known_error": "We have no test on magnets, and in our tests on 54 other crystals with direct gaps over 1.2 eV, it missed the refractive index measured below the gap by 3% on average."}, "notes": ["Spin–orbit coupling, which is left out, splits a partly filled f shell, and may change the gap and this spectrum markedly.", "The onsets share the error of HSE06's gap. We have no test on such magnets, and in our tests on four magnetic dioxides of actinides HSE06 missed the measured gap by 0.3 eV on average.", "Coordinates of k are in the reciprocal axes of the conventional cell.", "The remaining notes are on the crystal's structure and ground state.", "A partly filled 5f shell has several states in r²SCAN, and a calculation can end in one that is up to 0.1 eV per atom above the lowest, with another gap and another ranking of the magnetic orders. An order of the 5f electrons can distort a crystal far more here than it really does: in our tests it strained a cubic one by 3.5%.", "r²SCAN puts the filled 5f levels of plutonium too high and the empty ones too low, so the real gap may be much wider than r²SCAN's, as it was by 1.5 to 2 eV in our tests of three dioxides.", "r²SCAN+rVV10 can choose the wrong magnetic order, or give one to a crystal that really has none."], "caution": "Some of these results are doubtful; see the notes after them.", "structure": {"cell": {"a": 6.98, "b": 7.146, "c": 8.083, "alpha": 71.85, "beta": 71.42, "gamma": 62.15}, "sites": [["Rb", "2i", 0.2142, 0.2052, 0.252], ["Hg", "1a", 0, 0, 0], ["Pu", "1h", 0.5, 0.5, 0.5], ["Cl", "2i", 0.1517, 0.6543, 0.3685], ["Cl", "2i", 0.3231, 0.3083, 0.8018], ["Cl", "2i", 0.3299, 0.8501, 0.6244]], "relaxed_in": "r²SCAN+rVV10", "starting_structure": "a calculated one from the Alexandria database"}, "values": {"refractive_index_at_long_wavelengths": 1.94, "electronic_permittivity": 3.77, "refractive_index_at_589_nm": 1.65, "refractive_index_at_589_nm_by_polarisation": {"at 46° from c": 1.52, "along b": 1.65, "at 42° from a": 1.78}, "birefringence_at_long_wavelengths": 0.111, "birefringence_at_589_nm": 0.253, "abbe_number": null, "onset_of_direct_absorption_at_1_per_μm_eV": 1.29, "onset_above_band_gap_eV": 0.08, "onset_of_direct_absorption_at_10_per_μm_eV": 1.42, "direct_absorption_at_589_nm_per_μm": 0.32, "efficiency_of_an_ideal_solar_cell_0.5_μm_thick_by_direct_absorption_percent": 25.2}, "ground_state": {"method": "r²SCAN+rVV10", "program": "dft", "energy_above_hull_meV_per_atom": 136, "magnetic_order": "ferromagnetic", "kind_of_order_is_decided_in_this_method": false}, "notes_on_the_results": {"notes": ["Every transition is moved up by 0.68 eV, which makes the least direct gap 1.28 eV, as in HSE06. The band gap in HSE06 is 1.21 eV, and without phonons nothing is absorbed between the two.", "The transition across r²SCAN+rVV10's least direct gap, at the zone-boundary point k = (0.5, 0, 0), is forbidden or nearly so: its Kane energy 2|p|²/m is under 0.01 eV. No transition at that point up to 3.0 eV higher has a mean Kane energy of 1 eV.", "The polarisations' onsets lie close together: their spread, from where one reaches 1 per μm to where all do, is 0.07 eV.", "Up to 8 eV, the mean ε₂, smoothed by 0.1 eV, has 5 peaks, of which the lowest in energy and the most prominent are 2.4 at 1.7 eV, 0.76 at 3.0 eV, 2.8 at 5.3 eV and 3.0 at 7.4 eV.", "Light of 589 nm lies above the direct gap, so the index there is the real part of a complex one, which we haven't tested and which can change fast with the wavelength. The mean index rises by 0.8053 from 656 to 486 nm, for an Abbe number of 0.8, which doesn't count, since the crystal absorbs at or near those wavelengths.", "Sunlight (AM1.5G) offers 39.4 mA/cm² above the band gap of 1.21 eV, of which a film 500 nm thick on a mirror, with no reflection at its front, absorbs 30.0 by direct transitions. With only the radiative loss of a perfect absorber with that gap, a film's efficiency would be 25.2%. That is as uncertain as the absorption near the edge.", "The shift exceeds the gap that it corrects, so the strength of the absorption near the edge is uncertain. Where that absorption is strong, the index is uncertain too, even at long wavelengths. In a magnet one shift for all transitions is crude, and those within an ion's own shell, which colour many such crystals, are missing. With Pu, spin–orbit coupling could lower the edge by anything from almost nothing to about 1.2 eV, and no value from this spectrum is corrected for that. If p, d or f levels of Hg and Pu form a band edge, spin–orbit coupling mixes them, which can brighten a weak or forbidden transition, though not one that parity forbids. r²SCAN+rVV10 misplaces the f levels of Pu, so the transitions from or to them are unreliable.", "The remaining notes are on the crystal's structure and ground state.", "The crystal's relaxation began in space group R3 with 10 atoms in the primitive cell, and didn't keep that symmetry.", "The ground state's moments on plutonium are the spins alone, without the orbital moments that spin–orbit coupling brings. The real moments on plutonium, and their order, may be quite different, or they may vanish.", "The magnetic order is undecided, since the lowest states are too close to rank with confidence.", "The gap depends on the order: in r²SCAN+rVV10 and on the same k-points, another state, with opposed spins and no net moment, has a gap that is 0.09 eV wider."]}, "run_times": {"this_property": ["HSE06 single point with band energies, 2 runs (10 atoms, 3×3×3 k-mesh, bands at 7 k-points, spin-polarised): 8.0 to 13 min each on 16 vCPUs (Intel Xeon).", "PBEsol+U single point, 2 runs (10 atoms, 12 k-points, spin-polarised): 31 to 32 s each on 4 vCPUs (Intel Xeon).", "PBEsol+U search for the lowest filling of the orbitals (10 atoms, 12 k-points, spin-polarised, light settings): 3.3 min on 4 vCPUs (Intel Xeon).", "r²SCAN+rVV10 single point with independent-particle optics, 2 runs (10 atoms, 144 k-points, spin-polarised): 3.8 min (1 k-point for the optics, 29 empty bands) and 14 min (70 empty bands, k·p interpolation between the k-points) on 16 vCPUs (Intel Xeon).", "Together these used 11 vCPU-hours."]}}